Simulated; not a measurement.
{"formula": "In4Se3", "space_group": "Pnnm", "property": "self-trapping of a carrier as a small polaron", "of": {"carrier": "hole"}, "method": {"name": "r²SCAN+rVV10 supercell at one k-point, searched from several distortions in PBEsol, with the carrier's self-interaction avoided by taking its energy from an orbital of the distorted, neutral cell and its forces from a run with a twentieth of it", "program": "VASP 6.6.1, with our DFT code for the permittivities", "known_error": "In 34 cases in oxides and halides, of which only three were free holes, it agreed with measurement on whether a carrier traps itself."}, "notes": ["Only a few of the crystal's bonds and sites were distorted, so a trap elsewhere isn't ruled out."], "caution": "The crystal's structure or ground state is in some doubt; see the notes after the results.", "values": {"trapping_energy_eV": 0.0}, "structure": {"cell": {"a": 12.369, "b": 15.302, "c": 4.099}, "sites": [["In", "4g", 0.0251, 0.1865, 0], ["In", "4g", 0.1048, 0.4253, 0], ["In", "4g", 0.1434, 0.0327, 0], ["In", "4g", 0.1607, 0.7099, 0], ["Se", "4g", 0.3432, 0.4241, 0], ["Se", "4g", 0.3484, 0.0957, 0], ["Se", "4g", 0.3609, 0.7704, 0]], "relaxed_in": "r²SCAN+rVV10", "starting_structure": "a calculated one from the Materials Project"}, "ground_state": {"method": "r²SCAN+rVV10", "program": "our DFT code", "energy_above_hull_meV_per_atom": 9, "magnetic_order": "none"}, "notes_on_the_results": {"notes": ["The supercell has 84 atoms, and its images lie 12.3 Å apart. In that cell, at one mean-value k-point, away from Γ, VASP relaxed six starting distortions with PBEsol, in which none bound the hole, and then the likeliest of them with r²SCAN+rVV10. In r²SCAN+rVV10, at that k-point, the undistorted cell's highest filled orbital is 51% on In and 49% on Se, counting only what lies within spheres about the atoms.", "No self-trapped hole was found. From the likeliest starting structure it spread too far to count as localised in both functionals, even when the forces that it exerts on the atoms were artificially increased. So the trapping energy is given as 0. A large polaron, wider than the cell, isn't ruled out.", "A starting distortion around a single atom was calculated for Se and In. A lower state may have been missed, since the starting structures covered two of the three sites of Se and one of the four sites of In.", "The remaining notes are on the crystal's structure and ground state.", "In r²SCAN+rVV10, a gap as narrow as this crystal's is often half the real one, or less."]}, "run_times": {"this_property": ["Our DFT code, r²SCAN single point (28 atoms, 12 k-points): 23 s on 4 vCPUs (AMD EPYC).", "Our DFT code, r²SCAN single point (28 atoms, 60 k-points): 19 s on 16 vCPUs (AMD EPYC).", "Our DFT code, r²SCAN single point with band energies, 4 runs (28 atoms, 32 k-points): from 16 s (bands at 7 k-points) to 42 s (bands at 70 k-points) on 16 vCPUs (AMD EPYC), summing to 95 s.", "Our DFT code, r²SCAN DFPT permittivity and Born charges with their ground state (28 atoms, 12 k-points): 12 min on 16 vCPUs (AMD EPYC).", "Our DFT code, r²SCAN DFPT Γ-point phonons with their ground state (28 atoms, 12 k-points): 4.1 min on one H100 GPU."]}}